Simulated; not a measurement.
{"series": "The ions of Ir(EtCp)(CO)ₙ, in the gas", "what_changes": "the number of CO ligands, n", "about": "These values are gathered from the members' own records, and the series may have further members that aren't given here. A pair of members is compared in the methods that have both. The methods disagree on it if two put it in opposite orders, each by more than any stated margin, and it's otherwise too close to tell if one is within that margin. Signs are counted likewise. A percentage is null where the mean size is within the margin. Agreement between methods doesn't show that they're right.", "quantities": [{"quantity": "the vertical ionisation energy, in eV", "methods_and_checks": ["Single points in PySCF, in a triple-zeta basis with diffuse functions (quadruple zeta for CCSD(T)), on ωB97X-D3(BJ) structures, with a shared spin–orbit shift and, unless the value is vertical, zero-point energy. A member may never have been made. The check that follows covers only the members that are marked as within it. On 24 measured vertical ionisation energies of transition metals' compounds (d⁰ and d¹⁰ halides and oxides, metallocenes and two carbonyls), ωB97M-V is off by a mean of 0.22 eV (2.3%), which passes the limit of 5% that was set beforehand, as do its trends."], "members": [{"member": "Ir(EtCp)", "ωB97M-V": 6.35, "PBE0-D3(BJ)": 6.37, "r²SCAN-D4": 6.43, "B2GP-PLYP-D3(BJ)": 6.31, "CCSD(T)": 6.36}, {"member": "Ir(EtCp)(CO)", "note": "The singlet of Ir(EtCp)(CO) lies too close to its triplet to be sure of its spin.", "ωB97M-V": 6.93, "PBE0-D3(BJ)": 6.96, "r²SCAN-D4": 7.05, "B2GP-PLYP-D3(BJ)": 6.91}, {"member": "Ir(EtCp)(CO)2", "ωB97M-V": 7.46, "PBE0-D3(BJ)": 7.43, "r²SCAN-D4": 7.39, "B2GP-PLYP-D3(BJ)": 7.5}], "agreement": {"margin": 0.05, "all methods": {"on_each_member's_sign": {"agree": 3, "disagree": 0}, "on_each_pair's_order": {"agree": 3, "disagree": 0}}, "PBE0-D3(BJ) against ωB97M-V": {"on_each_member's_sign": {"agree": 3, "disagree": 0}, "on_each_pair's_order": {"agree": 3, "disagree": 0}, "mean_difference": 0.00667, "mean_absolute_difference_as_percent_of_the_mean_size": 0.4, "mean_absolute_difference_in_changes_between_members_as_percent_of_their_mean_size": 5.4}, "r²SCAN-D4 against ωB97M-V": {"on_each_member's_sign": {"agree": 3, "disagree": 0}, "on_each_pair's_order": {"agree": 3, "disagree": 0}, "mean_difference": 0.0433, "mean_absolute_difference_as_percent_of_the_mean_size": 1.3, "mean_absolute_difference_in_changes_between_members_as_percent_of_their_mean_size": 17.1}, "B2GP-PLYP-D3(BJ) against ωB97M-V": {"on_each_member's_sign": {"agree": 3, "disagree": 0}, "on_each_pair's_order": {"agree": 3, "disagree": 0}, "mean_difference": -0.00667, "mean_absolute_difference_as_percent_of_the_mean_size": 0.5, "mean_absolute_difference_in_changes_between_members_as_percent_of_their_mean_size": 7.2}}}, {"quantity": "the adiabatic ionisation energy, in eV", "methods_and_checks": ["Single points in PySCF, in a triple-zeta basis with diffuse functions (quadruple zeta for CCSD(T)), on ωB97X-D3(BJ) structures, with a shared spin–orbit shift and, unless the value is vertical, zero-point energy. A member may never have been made. Each ion has the lowest form that any start reached. Other isomers weren't searched for, and may lie lower. The check that follows covers only the members that are marked as within it. On 23 measured adiabatic ionisation energies of transition metals' compounds (small oxides, carbonyls, Cp compounds and three monofluorides), ωB97M-V is off by a mean of 0.22 eV (2.9%), which passes the limit of 5% that was set beforehand, as do its trends."], "members": [{"member": "Ir(EtCp)", "ωB97M-V": 6.19, "PBE0-D3(BJ)": 6.23, "r²SCAN-D4": 6.38, "B2GP-PLYP-D3(BJ)": 6.15, "CCSD(T)": 6.25}, {"member": "Ir(EtCp)(CO)", "note": "The singlet of Ir(EtCp)(CO) lies too close to its triplet to be sure of its spin.", "ωB97M-V": 6.65, "PBE0-D3(BJ)": 6.69, "r²SCAN-D4": 6.82, "B2GP-PLYP-D3(BJ)": 6.65}, {"member": "Ir(EtCp)(CO)2", "ωB97M-V": 7.15, "PBE0-D3(BJ)": 7.21, "r²SCAN-D4": 7.25, "B2GP-PLYP-D3(BJ)": 7.33}], "agreement": {"margin": 0.05, "all methods": {"on_each_member's_sign": {"agree": 3, "disagree": 0}, "on_each_pair's_order": {"agree": 3, "disagree": 0}}, "PBE0-D3(BJ) against ωB97M-V": {"on_each_member's_sign": {"agree": 3, "disagree": 0}, "on_each_pair's_order": {"agree": 3, "disagree": 0}, "mean_difference": 0.0467, "mean_absolute_difference_as_percent_of_the_mean_size": 0.7, "mean_absolute_difference_in_changes_between_members_as_percent_of_their_mean_size": 2.1}, "r²SCAN-D4 against ωB97M-V": {"on_each_member's_sign": {"agree": 3, "disagree": 0}, "on_each_pair's_order": {"agree": 3, "disagree": 0}, "mean_difference": 0.153, "mean_absolute_difference_as_percent_of_the_mean_size": 2.3, "mean_absolute_difference_in_changes_between_members_as_percent_of_their_mean_size": 9.4}, "B2GP-PLYP-D3(BJ) against ωB97M-V": {"on_each_member's_sign": {"agree": 3, "disagree": 0}, "on_each_pair's_order": {"agree": 3, "disagree": 0}, "mean_difference": 0.0467, "mean_absolute_difference_as_percent_of_the_mean_size": 1.1, "mean_absolute_difference_in_changes_between_members_as_percent_of_their_mean_size": 22.9}}}, {"quantity": "the adiabatic electron affinity, in eV", "methods_and_checks": ["Single points in PySCF, in a triple-zeta basis with diffuse functions (quadruple zeta for CCSD(T)), on ωB97X-D3(BJ) structures, with a shared spin–orbit shift and, unless the value is vertical, zero-point energy. A member may never have been made. Each ion has the lowest form that any start reached. Other isomers weren't searched for, and may lie lower. The check that follows covers only the members that are marked as within it. On 36 measured adiabatic electron affinities of transition metals' compounds (mostly oxides and carbonyls, with only two halides), ωB97M-V is off by a mean of 0.20 eV (9.8%), which passes the limit of 12% that was set beforehand, as do its trends."], "members": [{"member": "Ir(EtCp)", "ωB97M-V": 1.07, "PBE0-D3(BJ)": 1.07, "r²SCAN-D4": 1.16, "B2GP-PLYP-D3(BJ)": 1.08, "CCSD(T)": 1.22}, {"member": "Ir(EtCp)(CO)", "note": "The singlet of Ir(EtCp)(CO) lies too close to its triplet to be sure of its spin.", "ωB97M-V": 1.52, "PBE0-D3(BJ)": 1.54, "r²SCAN-D4": 1.59, "B2GP-PLYP-D3(BJ)": 1.79}, {"member": "Ir(EtCp)(CO)2", "ωB97M-V": 0.04, "PBE0-D3(BJ)": 0.2, "r²SCAN-D4": 0.43, "B2GP-PLYP-D3(BJ)": 0.29}], "agreement": {"margin": 0.05, "all methods": {"on_each_member's_sign": {"agree": 2, "disagree": 0, "too_close_to_tell": 1}, "on_each_pair's_order": {"agree": 3, "disagree": 0}}, "PBE0-D3(BJ) against ωB97M-V": {"on_each_member's_sign": {"agree": 2, "disagree": 0, "too_close_to_tell": 1}, "on_each_pair's_order": {"agree": 3, "disagree": 0}, "mean_difference": 0.06, "mean_absolute_difference_as_percent_of_the_mean_size": 6.8, "mean_absolute_difference_in_changes_between_members_as_percent_of_their_mean_size": 10.8}, "r²SCAN-D4 against ωB97M-V": {"on_each_member's_sign": {"agree": 2, "disagree": 0, "too_close_to_tell": 1}, "on_each_pair's_order": {"agree": 3, "disagree": 0}, "mean_difference": 0.183, "mean_absolute_difference_as_percent_of_the_mean_size": 20.9, "mean_absolute_difference_in_changes_between_members_as_percent_of_their_mean_size": 21.6}, "B2GP-PLYP-D3(BJ) against ωB97M-V": {"on_each_member's_sign": {"agree": 2, "disagree": 0, "too_close_to_tell": 1}, "on_each_pair's_order": {"agree": 3, "disagree": 0}, "mean_difference": 0.177, "mean_absolute_difference_as_percent_of_the_mean_size": 20.2, "mean_absolute_difference_in_changes_between_members_as_percent_of_their_mean_size": 17.6}}}, {"quantity": "the peak of the total cross section for ionisation by electrons, in Å²", "methods_and_checks": ["The binary-encounter-Bethe (BEB) model, on PySCF's Hartree–Fock orbitals with its threshold moved to DFT's ionisation energy, or on G₀W₀'s levels from ωB97X-D3(BJ). Both have core potentials beyond Ne. On 1 measured peak cross section of a transition metal's compound, BEB on Hartree–Fock's levels is off by 0.30 Å² (2.0%), but that is too few to judge."], "members": [{"member": "Ir(EtCp)", "BEB on Hartree–Fock's levels": 22.8, "BEB on G₀W₀'s levels": 27.5}, {"member": "Ir(EtCp)(CO)", "note": "The singlet of Ir(EtCp)(CO) lies too close to its triplet to be sure of its spin.", "BEB on Hartree–Fock's levels": 23.8, "BEB on G₀W₀'s levels": 28.2}, {"member": "Ir(EtCp)(CO)2", "BEB on Hartree–Fock's levels": 25.6, "BEB on G₀W₀'s levels": 30.2}], "agreement": {"BEB on G₀W₀'s levels against BEB on Hartree–Fock's levels": {"on_each_member's_sign": {"agree": 3, "disagree": 0}, "on_each_pair's_order": {"agree": 3, "disagree": 0}, "mean_difference": 4.57, "mean_absolute_difference_as_percent_of_the_mean_size": 19.0, "mean_absolute_difference_in_changes_between_members_as_percent_of_their_mean_size": 10.7}}}, {"quantity": "the mean static electronic polarisability, in Å³", "methods_and_checks": ["ωB97M-V without its VV10 term, in PySCF, with all electrons in x2c-TZVPPall and diffuse functions. The polarisability is the electronic part alone, from the dipole in small static fields. The check that follows covers only the members that are marked as within it. On 16 measured polarisabilities (of hydrides, halides, three metallocenes and OsO4), ωB97M-V is off by a mean of 0.31 Å³ (3.6%), which passes the limit of 6% that was set beforehand, as do its trends."], "members": [{"member": "Ir(EtCp)", "ωB97M-V": 19.2}, {"member": "Ir(EtCp)(CO)", "note": "The singlet of Ir(EtCp)(CO) lies too close to its triplet to be sure of its spin.", "ωB97M-V": 19.6}, {"member": "Ir(EtCp)(CO)2", "ωB97M-V": 20.9}]}]}